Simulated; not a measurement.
{"formula": "RbHgBrCl2", "space_group": "Cmcm", "property": "relaxed structure and formation energy", "method": {"name": "r²SCAN+rVV10", "program": "dft"}, "notes": ["A learned potential took the relaxation's first steps, and DFT finished it. No distortion of lower symmetry was looked for, except any that an order of spins or orbitals brings, so the crystal may be unstable against one.", "The values with spin–orbit coupling rest on a further run, with no atom moved. All the others leave it out.", "The hull is built from a list of measured and predicted phases of these elements, in the same method. Most of those were relaxed by a learned potential and then loosely by DFT, which in a few left the potential's cell as it was.", "The formation energy is relative to bcc Rb, solid Hg, solid Br₂ and Cl₂ molecules.", "Our list of phases has no other structure of this formula, so none was compared.", "The gap of a halide in r²SCAN+rVV10 is typically 25 to 35% too narrow, by our tests."], "values": {"formation_energy_eV_per_atom": -1.335, "energy_above_hull_meV_per_atom": 33, "cohesive_energy_eV_per_atom": 2.47, "band_gap_eV": 2.15, "gap_is_direct": false, "least_direct_gap_eV": 2.36, "density_g_per_cm3": 4.65, "volume_Å3_per_atom": 31.17, "magnetic_order": "none", "formation_energy_with_spin_orbit_eV_per_atom": -1.331, "band_gap_with_spin_orbit_eV": 2.09, "least_direct_gap_with_spin_orbit_eV": 2.26, "dimensions_of_bonding": 3, "is_polar": false, "nearest_neighbours_Å": {"Hg–Cl": 2.41, "Hg–Br": 3.1, "Rb–Cl": 3.22}, "neighbours": {"Rb": "6 Cl (2 at 3.22 and 4 at 3.23 Å) and 1 Br at 3.44 Å", "Hg": "2 Cl at 2.41 Å (180° apart) and 4 Br at 3.10 Å", "Br": "4 Hg at 3.10 Å and 1 Rb at 3.44 Å", "Cl": "1 Hg at 2.41 Å and 3 Rb (1 at 3.22 and 2 at 3.23 Å)"}, "lowest_mixture_of_other_formulas": [{"formula": "RbHgCl3", "space_group": "Pnma", "share_of_atoms": 0.667, "formation_energy_eV_per_atom": -1.474, "structure_is_by_analogy": true}, {"formula": "RbHgBr3", "space_group": "Pnma", "share_of_atoms": 0.333, "formation_energy_eV_per_atom": -1.157, "structure_is_by_analogy": true}], "energy_above_that_mixture_meV_per_atom": 33}, "structure": {"cell": {"a": 4.386, "b": 16.229, "c": 8.757}, "sites": [["Rb", "4c", 0, 0.2923, 0.25], ["Hg", "4a", 0, 0, 0], ["Br", "4c", 0, 0.5044, 0.25], ["Cl", "8f", 0, 0.1482, 0.5027]], "relaxed_in": "r²SCAN+rVV10", "before_relaxation": {"source": "a calculated one from the Alexandria database", "space_group": "Cmcm", "cell": {"a": 4.591, "b": 16.421, "c": 8.941}, "sites": [["Rb", "4c", 0, 0.2939, 0.25], ["Hg", "4a", 0, 0, 0], ["Br", "4c", 0, 0.5051, 0.25], ["Cl", "8f", 0, 0.1479, 0.507]]}}, "notes_on_the_results": {"notes": ["Through its 4 Br and 2 Cl, Hg shares edges with 4 Hg, and corners with 4 Hg (Hg–Br–Hg 177°). That count leaves out Rb.", "No moments survive from a start with parallel spins.", "The band gap is indirect, from the zone-boundary point k = (0, 1, 0) to Γ. The least direct gap lies at Γ. Here k is in the reciprocal axes of the conventional cell."], "on_the_method": {"known_error": "On compounds with a large volume per atom in our tests, it missed measured formation enthalpies by 0.06 eV per atom and volumes by 1.7% on average. Its competing phases and elements may have used any of our builds. Put on one zero, their energies agreed within 0.13 meV per atom in nine of ten, but about one magnetic run in fifty ended in another state."}}, "run_times": {"relaxation_and_ground_state": ["The learned potential PET-MAD, first guess at the structure, which DFT may not use (10 atoms): 13 s on 4 vCPUs (AMD EPYC).", "r²SCAN+rVV10 single point, 3 runs (10 atoms): from 8 s (24 k-points) to 29 s (144 k-points) on 4 vCPUs (Intel Xeon), summing to 60 s.", "r²SCAN+rVV10 relaxation (10 atoms, 45 k-points, 7 steps): 10 s on 16 vCPUs (Intel Xeon).", "r²SCAN+rVV10 single point with band energies (10 atoms, 40 k-points, bands at 45 k-points): 7 s on 16 vCPUs (Intel Xeon).", "r²SCAN+rVV10 single point with band energies (10 atoms, 40 k-points, bands at 24 k-points): 26 s on 4 vCPUs (Intel Xeon).", "r²SCAN+rVV10+SOC single point with band energies (10 atoms, 24 k-points, bands at 12 k-points): 11 s on 16 vCPUs (Intel Xeon).", "Together these used 14 vCPU-minutes."]}}